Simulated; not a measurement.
{"formula": "BaCu2GeSe4", "space_group": "P3_121", "property": "point defect", "of": {"defect": "La on Ba's site"}, "method": {"name": "r²SCAN+rVV10 supercell at one k-point, searched from several starting structures in PBEsol, corrected for its size, and set against HSE06's band edges", "program": "VASP 6.6.1, with our DFT code for the band edges and the permittivity, and pydefect 0.10.1 for the correction"}, "notes": ["Charges from +1 to −1 were calculated, in a supercell of 72 atoms whose images lie 11.2 Å apart. There, at one mean-value k-point, away from Γ, VASP relaxed ten defect structures with PBEsol, and then, with r²SCAN+rVV10, the best at each charge that the defect held. A relaxation stops, often at its first step in the second functional, once it is predicted to gain under 4 meV more in the first or 8 meV in the second, and that gain is counted. One that runs out of steps may have up to 50 meV left. The size correction (after Kumagai and Oba) uses a static permittivity of 11.7 to 11.9 by axis.", "Only the nearest neighbours are listed, so longer bonds may be left out.", "The remaining notes are on the crystal's structure and ground state.", "r²SCAN+rVV10 puts Cu's and Ag's filled d levels too high, so such a compound's gap is typically 0.6 to 1.1 eV too narrow, and can close."], "caution": "Some of these results are doubtful; see the notes after them.", "structure": {"cell": {"a": 6.493, "c": 16.159}, "sites": [["Ba", "3a", 0.4508, 0, "1/3"], ["Cu", "6c", 0.0752, 0.4289, 0.4217], ["Ge", "3b", 0.2866, 0, "5/6"], ["Se", "6c", 0.0372, 0.5317, 0.0517], ["Se", "6c", 0.1054, 0.7706, 0.4965]], "relaxed_in": "r²SCAN+rVV10", "starting_structure": "a calculated one from the Materials Project"}, "values": {"host_band_gap_eV": 1.67, "stable_charges": [1, 0], "transition_levels": [{"charges": "+1/0", "above_valence_band_eV": 1.66, "below_conduction_band_eV": 0.01, "kind": "shallow donor"}], "formation_energy_with_fermi_level_at_valence_band_top_eV": {"+1": -0.24, "0": 1.41}, "formation_energy_with_fermi_level_in_mid_gap_eV": 0.59, "growth_for_these_energies": {"favours_the_defect": "most", "chemical_potentials_from_elements_at_0_K_eV": {"La": -5.18, "Ba": -4.42}, "in_equilibrium_with": ["the phases into which the crystal would decompose, in its place", "elemental Cu", "elemental Ge", "solid Ba₂GeSe₄ from the Materials Project", "solid Cu₃GeSe₄ from OQMD", "solid La₃CuGeSe₇ from the Materials Project"]}}, "ground_state": {"method": "r²SCAN+rVV10", "program": "our DFT code", "energy_above_hull_meV_per_atom": 10, "magnetic_order": "none"}, "notes_on_the_results": {"notes": ["Aligned by the mean electrostatic potential, HSE06's valence-band top lies 0.51 eV below r²SCAN+rVV10's, and its conduction-band bottom 0.28 eV above r²SCAN+rVV10's, whose gap is 0.87 eV with the supercell's settings. Unless it is said below, a deep level stays put while those edges move, so its depth changes by that edge's shift.", "The level (+1/0) is shallow: no deeper state of its electron was found by a search that began in PBEsol, and a hydrogen-like model with a calculated band mass of 0.14 free-electron masses binds it by roughly 0.014 eV.", "At a charge of +1, it has 8 Se at 3.13 to 3.24 Å and 6 Cu at 3.56 to 4.04 Å, where Ba had 8 Se at 3.30 to 3.37 Å and 6 Cu at 3.56 to 4.00 Å.", "These energies put the crystal 10 meV per atom above its competing phases of other formulas, which is within the functional's error, so it is taken as level with them, which narrows the chemical potentials' range or fixes them.", "Where La has a partly filled d or f shell, its levels are less sure, since r²SCAN misplaces such a shell. At a charge of −1 the extra electrons spread widely from each of the search's usual starting structures that settled in PBEsol, whose conduction band lies too low. So four distorted starting structures were relaxed again at a k-point where that band lies 0.19 eV higher. None gave a settled structure with those electrons localised in the gap. A DX centre isn't ruled out.", "With the Fermi level at the valence-band top, the formation energy is 3.40 eV at a charge of −1. By these runs that charge is never stable, and in a larger cell the defect may not keep it.", "With the Fermi level less than 0.24 eV above the valence-band top its energy is below zero, so it would form until it had pushed the Fermi level back."], "on_the_method": {"known_error": "Twenty donors' levels were 0.15 eV from measured ones on average, but the seven deeper than 0.1 eV were 0.4 off and the worst 1.4; formation energies were 0.5 eV off for Schottky and Frenkel pairs, nearly all in halides, and a like calculation of neutral oxygen vacancies was 0.8 eV off."}}, "run_times": {"this_property": ["Our DFT code, r²SCAN single point, 2 runs (24 atoms): 37 s (36 k-points) and 69 s (72 k-points) on 4 vCPUs (AMD EPYC).", "Our DFT code, r²SCAN single point with band energies, 2 runs (24 atoms, 50 k-points): 24 s (bands at 7 k-points) and 50 s (bands at 51 k-points) on 16 vCPUs (AMD EPYC).", "Our DFT code, r²SCAN single point with band energies (24 atoms, 50 k-points, bands at 3 k-points): 61 s on 4 vCPUs (AMD EPYC).", "Our DFT code, HSE06 single point with band energies (24 atoms, 36 k-points, bands at 3 k-points): 4.2 min on 32 vCPUs (AMD EPYC).", "Our DFT code, r²SCAN single point with band energies (24 atoms, 50 k-points, bands at 4 k-points): 36 s on 4 vCPUs (AMD EPYC).", "Our DFT code, r²SCAN DFPT Γ-point phonons, permittivity and Born charges with their ground state (24 atoms, 50 k-points, 147-point k-mesh for the density and further k-points of its own for the field's response): 8.6 min on 16 vCPUs (AMD EPYC).", "pydefect, finite-size charge corrections, 10 runs: 2 to 3 s each on 4 vCPUs (AMD EPYC), summing to 27 s.", "Its runs, timed or not, include those on the perfect crystal, and any on an element, but not those behind its hull of competing phases."]}}